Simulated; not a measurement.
{"material": "amorphous Ta₀.₈La₀.₂O₂.₃ on InAs", "family": "amorphous insulators on silicon, germanium and other cubic channels", "design": {"channel": "InAs", "host": "Ta", "guest": "La", "share": 0.2, "nitrogen": 0}, "what": "one cell of amorphous Ta₀.₈La₀.₂O₂.₃", "formula": "La6Ta24O69", "method": "Quenched from the melt with the learned potential PET-MAD, which also gave the vibrations, and relaxed with its cell in r²SCAN (our DFT code). The gap with vibrations is from one snapshot, so its difference from the gap at rest is noisy. A gap is at Γ. It passes over one filled level for every 20 anions, and up to as many empty ones that are spread over fewer than ten atoms. The optical permittivity is from r²SCAN in VASP.", "check_against_measurements": {"summary": "This method failed its check, against internal photoemission from one group on 12 channels and photoemission from seven groups on silicon. Between channels, a change in the insulator's conduction edge over the channel's valence edge was 0.68 eV off (root mean square), where 0.5 was allowed and predicting no change gives 0.70. A change of insulator was 0.69 eV off for electrons, against 0.64, and 0.87 for holes, against 0.92. Without silica, both were about twice as far off as predicting no change. Against internal photoemission, the conduction edges of insulators other than silica lay 0.5 eV too low on silicon, on average, and 0.5 eV too high on germanium. Barriers for holes were 0.7 eV too high on average, and Al₂O₃'s and HfO₂'s on silicon 0.9 to 2.3 eV too high. Nine of the alloy channels weren't compared, SiGe among them. The channel's gap, which the barrier for electrons subtracts, is unchecked, as are the density, the permittivity and the bonds.", "properties": {}}, "caveats": ["By our own rule, a cell is partly crystallised if its cations' strongest Bragg peak is over half a perfect crystal's. Glassy ones have 0.15 to 0.4 of it, and some lie between.", "The hybrid's gaps of these glasses can miss those of real films by about 2 eV either way. Silica's is 9.9 eV against a measured 8.9 (Afanas'ev and Stesmans, 2000)."], "quench_ps": 14.4, "partly_crystallised": false, "density_g_cm3": 6.577, "optical_permittivity_zz": 3.782, "gap_ev": {"r2scan": 4.104, "hse06": 5.175, "dielectric_dependent_pbe0": 6.077, "dielectric_dependent_pbe0_with_vibrations": 5.809}, "cations": {"La": {"anions_around": 7.333, "median_bond_angstrom": 2.544}, "Ta": {"anions_around": 5.542, "median_bond_angstrom": 1.957}}, "largest_force_left_ev_angstrom": 0.041, "structure_from_learned_potential": {"lattice_angstrom": [[11.622, 0.0, 0.0], [0.0, 11.622, 0.0], [0.0, 0.0, 11.622]], "sites_fractional": [["O", 0.3335, 0.6141, 0.4731], ["O", 0.3472, 0.8746, 0.9092], ["O", 0.2149, 0.6025, 0.2796], ["La", 0.6498, 0.0553, 0.45], ["La", 0.7069, 0.307, 0.9986], ["O", 0.2196, 0.39, 0.2636], ["Ta", 0.8286, 0.0244, 0.2221], ["Ta", 0.3177, 0.4962, 0.3657], ["O", 0.226, 0.9966, 0.0401], ["O", 0.1776, 0.7249, 0.6706], ["Ta", 0.3164, 0.716, 0.9501], ["O", 0.1423, 0.474, 0.4475], ["O", 0.7443, 0.4978, 0.5857], ["Ta", 0.3462, 0.9813, 0.2928], ["O", 0.0401, 0.7331, 0.2844], ["O", 0.1522, 0.1579, 0.862], ["O", 0.8649, 0.1242, 0.3383], ["O", 0.8742, 0.889, 0.3056], ["O", 0.4271, 0.9649, 0.15], ["O", 0.4758, 0.5674, 0.6512], ["Ta", 0.4556, 0.2987, 0.577], ["Ta", 0.0613, 0.476, 0.2909], ["O", 0.4548, 0.5102, 0.2812], ["O", 0.7534, 0.9755, 0.8422], ["O", 0.6163, 0.5909, 0.1245], ["O", 0.2537, 0.7622, 0.1078], ["O", 0.1097, 0.3238, 0.7106], ["O", 0.6057, 0.5103, 0.8669], ["Ta", 0.4977, 0.7891, 0.4438], ["O", 0.4136, 0.7863, 0.5839], ["Ta", 0.39, 0.0062, 0.9896], ["O", 0.4883, 0.7178, 0.9952], ["La", 0.614, 0.8305, 0.1194], ["O", 0.3496, 0.5535, 0.0132], ["La", 0.2826, 0.3603, 0.066], ["Ta", 0.6081, 0.5893, 0.3], ["Ta", 0.5186, 0.5454, 0.0037], ["O", 0.5136, 0.3899, 0.0502], ["O", 0.5305, 0.7482, 0.2773], ["Ta", 0.8881, 0.7333, 0.3508], ["O", 0.3281, 0.806, 0.3497], ["O", 0.7507, 0.6844, 0.2789], ["Ta", 0.3245, 0.6555, 0.6412], ["Ta", 0.3072, 0.2038, 0.8239], ["Ta", 0.0942, 0.0807, 0.0173], ["Ta", 0.961, 0.4811, 0.9919], ["O", 0.347, 0.216, 0.6651], ["O", 0.877, 0.748, 0.5039], ["O", 0.9929, 0.338, 0.2919], ["O", 0.3057, 0.1301, 0.3112], ["O", 0.7744, 0.2718, 0.4801], ["O", 0.0825, 0.3779, 0.9439], ["O", 0.0008, 0.9583, 0.9351], ["O", 0.9192, 0.1989, 0.7037], ["O", 0.9443, 0.1644, 0.9404], ["O", 0.0454, 0.5192, 0.1314], ["Ta", 0.0993, 0.4492, 0.6077], ["La", 0.1002, 0.1612, 0.2992], ["O", 0.3583, 0.664, 0.8032], ["O", 0.0508, 0.1504, 0.4916], ["Ta", 0.5969, 0.0525, 0.8153], ["O", 0.8812, 0.3779, 0.861], ["O", 0.5732, 0.6354, 0.4517], ["O", 0.8262, 0.4422, 0.0673], ["O", 0.1415, 0.2109, 0.1017], ["O", 0.6373, 0.852, 0.487], ["O", 0.8075, 0.8988, 0.074], ["O", 0.1839, 0.939, 0.2723], ["O", 0.9578, 0.6102, 0.8996], ["O", 0.3218, 0.3506, 0.8619], ["O", 0.3674, 0.38, 0.4709], ["O", 0.465, 0.9606, 0.4029], ["O", 0.5236, 0.1978, 0.484], ["O", 0.9513, 0.8085, 0.7486], ["O", 0.5572, 0.9786, 0.969], ["O", 0.8293, 0.0379, 0.5559], ["O", 0.2445, 0.5048, 0.6507], ["Ta", 0.6195, 0.5386, 0.7006], ["Ta", 0.8156, 0.4298, 0.4637], ["O", 0.7035, 0.461, 0.3436], ["O", 0.6787, 0.6838, 0.7143], ["O", 0.5708, 0.3663, 0.6619], ["O", 0.7771, 0.1196, 0.0751], ["Ta", 0.8518, 0.0092, 0.9658], ["O", 0.6719, 0.9959, 0.25], ["Ta", 0.1992, 0.7666, 0.2548], ["Ta", 0.9992, 0.2731, 0.8276], ["O", 0.0133, 0.5632, 0.678], ["La", 0.7766, 0.8476, 0.6508], ["O", 0.3565, 0.1712, 0.9895], ["O", 0.9568, 0.3715, 0.538], ["O", 0.988, 0.0473, 0.1429], ["O", 0.647, 0.1974, 0.8418], ["Ta", 0.9053, 0.1776, 0.5421], ["O", 0.9245, 0.5445, 0.3728], ["O", 0.6113, 0.0103, 0.6653], ["O", 0.4259, 0.0728, 0.8216], ["Ta", 0.0507, 0.6951, 0.7784], ["O", 0.1586, 0.7158, 0.9016]]}, "structure_after_r2scan": {"lattice_angstrom": [[11.291, -0.105, 0.113], [-0.105, 11.86, 0.005], [0.113, 0.005, 11.843]], "sites_fractional": [["O", 0.3343, 0.6074, 0.4721], ["O", 0.3558, 0.8735, 0.9218], ["O", 0.2233, 0.5905, 0.2742], ["La", 0.652, 0.0565, 0.4441], ["La", 0.7039, 0.2973, 0.9933], ["O", 0.1996, 0.3861, 0.2759], ["Ta", 0.8261, 0.0163, 0.2126], ["Ta", 0.3122, 0.4873, 0.3758], ["O", 0.2253, 0.0032, 0.0371], ["O", 0.1784, 0.7219, 0.6743], ["Ta", 0.3273, 0.7171, 0.9434], ["O", 0.1332, 0.4884, 0.4533], ["O", 0.7435, 0.4928, 0.5703], ["Ta", 0.3312, 0.975, 0.2937], ["O", 0.0423, 0.6982, 0.281], ["O", 0.1547, 0.1696, 0.8667], ["O", 0.851, 0.1196, 0.3232], ["O", 0.8915, 0.8838, 0.2864], ["O", 0.4229, 0.9724, 0.1553], ["O", 0.4827, 0.5696, 0.6469], ["Ta", 0.4539, 0.2956, 0.5798], ["Ta", 0.0549, 0.5025, 0.2975], ["O", 0.4531, 0.4992, 0.286], ["O", 0.7565, 0.9705, 0.8342], ["O", 0.6165, 0.5937, 0.1242], ["O", 0.2735, 0.7473, 0.1062], ["O", 0.1083, 0.3343, 0.7152], ["O", 0.6169, 0.5101, 0.8596], ["Ta", 0.4988, 0.791, 0.4341], ["O", 0.4126, 0.7833, 0.573], ["Ta", 0.3945, 0.0094, 0.9966], ["O", 0.5061, 0.7132, 0.9785], ["La", 0.6146, 0.8207, 0.1154], ["O", 0.3585, 0.5544, 0.0031], ["La", 0.2881, 0.371, 0.071], ["Ta", 0.6051, 0.5858, 0.2976], ["Ta", 0.5307, 0.5461, 0.9964], ["O", 0.5191, 0.3931, 0.0458], ["O", 0.5229, 0.7421, 0.2721], ["Ta", 0.8883, 0.7383, 0.3489], ["O", 0.3205, 0.8022, 0.3514], ["O", 0.7506, 0.6856, 0.2782], ["Ta", 0.3287, 0.6545, 0.6394], ["Ta", 0.3174, 0.207, 0.8363], ["Ta", 0.0941, 0.0913, 0.0222], ["Ta", 0.9568, 0.4794, 0.9952], ["O", 0.3516, 0.2141, 0.678], ["O", 0.8833, 0.7687, 0.4973], ["O", 0.9612, 0.3693, 0.3201], ["O", 0.2765, 0.1143, 0.3208], ["O", 0.7762, 0.2665, 0.4774], ["O", 0.0841, 0.3824, 0.9494], ["O", 0.0056, 0.9706, 0.9331], ["O", 0.9196, 0.1982, 0.7179], ["O", 0.9417, 0.1696, 0.9475], ["O", 0.0384, 0.512, 0.136], ["Ta", 0.0921, 0.4563, 0.6131], ["La", 0.0786, 0.1959, 0.2975], ["O", 0.3665, 0.6737, 0.7955], ["O", 0.0431, 0.1661, 0.4881], ["Ta", 0.5973, 0.0449, 0.8116], ["O", 0.8807, 0.3786, 0.8665], ["O", 0.5744, 0.6394, 0.4437], ["O", 0.8169, 0.4347, 0.0684], ["O", 0.1475, 0.2208, 0.1016], ["O", 0.6408, 0.8556, 0.4781], ["O", 0.811, 0.8984, 0.0647], ["O", 0.1756, 0.9135, 0.2525], ["O", 0.9567, 0.6091, 0.9087], ["O", 0.3322, 0.3522, 0.8715], ["O", 0.3585, 0.3717, 0.477], ["O", 0.4594, 0.9572, 0.396], ["O", 0.5224, 0.1941, 0.4896], ["O", 0.9504, 0.8064, 0.7567], ["O", 0.5639, 0.978, 0.97], ["O", 0.8274, 0.0476, 0.5579], ["O", 0.2455, 0.5076, 0.6514], ["Ta", 0.6293, 0.5364, 0.6932], ["Ta", 0.8198, 0.424, 0.4493], ["O", 0.6996, 0.4597, 0.3405], ["O", 0.6931, 0.6783, 0.704], ["O", 0.5696, 0.3667, 0.6608], ["O", 0.7728, 0.11, 0.0743], ["Ta", 0.8498, 0.0101, 0.9582], ["O", 0.6704, 0.9747, 0.2506], ["Ta", 0.2052, 0.7537, 0.2464], ["Ta", 0.0037, 0.2774, 0.8336], ["O", 0.0068, 0.5656, 0.6878], ["La", 0.7785, 0.851, 0.6469], ["O", 0.372, 0.1746, 0.9951], ["O", 0.9508, 0.3741, 0.5528], ["O", 0.9951, 0.0554, 0.1476], ["O", 0.6495, 0.1883, 0.835], ["Ta", 0.9017, 0.1886, 0.5585], ["O", 0.9163, 0.5603, 0.3877], ["O", 0.6086, 0.0008, 0.6648], ["O", 0.4237, 0.0669, 0.8285], ["Ta", 0.0498, 0.695, 0.7848], ["O", 0.1639, 0.7156, 0.9023]]}, "run_times": ["r²SCAN and HSE06 on the channel's crystal in our DFT code (8 atoms): 52 s on 16 vCPUs (AMD EPYC).", "melt, quench and vibrations of the glass with PET-MAD, 6 runs (99 atoms): 1,501 to 2,446 s each on 4 vCPUs (AMD EPYC).", "r²SCAN relaxation of the glass in our DFT code, 6 runs (99 atoms): 170 to 598 s each on 16 vCPUs (AMD EPYC, Intel Xeon).", "levels of the glass in our DFT code, once with HSE06 and twice with dielectric-dependent PBE0, 6 runs (99 atoms): 294 to 474 s each on 16 vCPUs (AMD EPYC, Intel Xeon).", "melt and quench of the insulator on the channel with PET-MAD, 10 runs (245 atoms): 553 to 1,244 s each on 16 vCPUs (AMD EPYC, Intel Xeon).", "r²SCAN relaxation of the stack in our DFT code, 10 runs (245 atoms): 449 to 1,393 s each on 16 vCPUs (AMD EPYC, Intel Xeon)."]}